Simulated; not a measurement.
{"formula": "CoNiPt", "space_group": "Imm2", "property": "electric field gradients and quadrupole couplings", "method": {"name": "r²SCAN", "program": "our DFT code", "known_error": "These runs use our DFT code's usual PAW data, as the ground state did."}, "notes": ["The gradients are for atoms at rest. Vzz is the tensor's principal value of largest size. A coupling is the size of eQVzz/h, for the isotope's tabulated quadrupole moment Q (Stone, IAEA, INDC(NDS)-0833, 2021).", "Spin–orbit coupling is left out, which can move the gradients at and beside Pt. In our tests it moved some heavy elements' by next to nothing, and Bi's in Bi₂Se₃ by over half.", "We haven't compared a gradient at Pt with measurement, so the known error doesn't cover it.", "The gradients are those of the magnetic state, whose order, uneven filling of the orbitals or slight distortion can give a site a gradient or an asymmetry that the structure's symmetry forbids. Where it makes a site's atoms differ, the largest is given. An NQR line leaves out the hyperfine field of that order, which would split it.", "The remaining notes are on the crystal's structure and ground state.", "r²SCAN puts the magnetic metals Cr, Fe and Co too low in energy beside many of their compounds, so one that has been made can seem unstable, most of all where that element is among its competing phases.", "r²SCAN can give a metal moments that are too large, or that the real one lacks, and can choose the wrong order."], "caution": "Some of these results are doubtful; see the notes after them.", "structure": {"cell": {"a": 2.632, "b": 3.611, "c": 7.828}, "sites": [["Co", "2a", 0, 0, 0], ["Ni", "2a", 0, 0, 0.344], ["Pt", "2a", 0, 0, 0.6718]], "relaxed_in": "r²SCAN", "starting_structure": "a calculated one from the Alexandria database"}, "values": {"sites": {"Co": {"Vzz_1e21_V_per_m2": -3.48, "asymmetry": 0.07, "isotope": "59Co", "quadrupole_coupling_size_MHz": 35.3, "highest_NQR_line_MHz": 7.57}, "Ni": {"Vzz_1e21_V_per_m2": 2.2, "asymmetry": 0.29, "isotope": "61Ni", "quadrupole_coupling_size_MHz": 8.62, "highest_NQR_line_MHz": 4.37}, "Pt": {"Vzz_1e21_V_per_m2": -9.62, "asymmetry": 0.89, "Vzz_axis": "along a (towards a neighbouring Pt)"}}}, "ground_state": {"method": "r²SCAN", "program": "our DFT code", "energy_above_hull_meV_per_atom": 25, "magnetic_order": "ferromagnetic"}, "notes_on_the_results": {"notes": ["By Löwdin's projections in our DFT code, Pt's d orbitals hold 9.04 electrons, and dxy + dx²−y² − (dxz + dyz)/2 − dz² is +0.05, with z along the axis of Vzz. These counts move charge from anions to cations, so they compare only between sites with like neighbours, and to about 0.03 electron. A positive imbalance makes Vzz more positive, but uneven p orbitals, which aren't counted, often outweigh it.", "The gradient at Pt is what is left of large parts that cancel.", "The gradient at Ni is less sure than the known error says. In our repeats of gradients over 0.3 × 10²¹ V/m² that passed our other checks, our DFT code's and VASP's sizes differed by over a quarter at 17 of 48 sites of Ni, against 4% of the sites of most other elements.", "At Co and Ni, a coarser mesh of k-points may change the gradient by up to a quarter, or by 0.04 × 10²¹ V/m² where it is small.", "Where the asymmetry is near 1, Vzz's sign and axis say little."]}, "run_times": {"this_property": ["Our DFT code, r²SCAN single point with electric field gradients (3 atoms, 30,375 k-points, spin-polarised): 3.5 min on 16 vCPUs (Intel Xeon).", "Our DFT code, r²SCAN single point with electric field gradients on a coarser k-mesh as a check (3 atoms, 11,664 k-points, spin-polarised): 2.0 min on 16 vCPUs (Intel Xeon).", "Our DFT code, r²SCAN single point (3 atoms, 6,000 k-points, spin-polarised): 65 s on 16 vCPUs (AMD EPYC).", "Together these used 1.7 vCPU-hours."]}}